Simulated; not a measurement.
{"material": "amorphous SiO₂/largely crystalline HfO₂ with an oxide layer of 50% Ca and 50% Nb, at 3.6×10¹⁴ cations/cm²", "family": "thinner and thicker dipole layers between amorphous silica and largely crystalline hafnia", "design": {"dopant": "Ca", "codopant": "Nb", "share": 50, "cations": 4}, "added_cations_1e14_per_cm2": {"Ca": 1.81, "Nb": 1.81}, "method": "Learned potentials made this structure. NEP89 quenched the two films, and PET-MAD relaxed them, and then, with every mass set to 25 u, melted the middle of the stack at 5000 K, held it at 3200 K for 4.5 ps, cooled it to 1400 K in 9 ps and then to 100 K, and relaxed it. r²SCAN at 500 eV (PAW, Γ point, dipole correction) then relaxed it for up to 12 steps, towards 0.12 eV/Å. Atoms tagged 0 stayed where the potentials put them, and those tagged 2 moved as one body. The undoped stacks' and crystalline oxides' values were calculated beforehand in the DFT code, with the same PAW files. A threshold shift is the vacuum step of a blank, which is the same stack with a layer of HfO₂, less this stack's. The blank's layer has as many cations as this one. What HSE06 adds to the blank is taken from a blank with eight. No cell was tested for whether bonds still join the silica to the hafnia.", "check_against_measurements": "At this dose the method failed its check. With La, Al and Y, mean shifts from the blank were 0.165 V off, where predicting no shift gives 0.166, though the three came out in the measured order. From the stack with no layer, which wasn't the check's zero, they were 0.05 V off. The measured values were interpolated or scaled from other doses, and the other elements and quantities are unchecked at this one. No measured shift was compared for Ca. No measured shift was compared for Nb.", "limits": "There is no silicon channel, gate metal or fixed charge, and the layer was put at the interface by hand. The potentials have no explicit long-range electrostatics. PET-MAD's energies favour large dipoles more than r²SCAN's do, so it probably exaggerates differences between layers. The slab's free faces can set its gap. The melt's height is fixed by an assumed volume for each oxide, which the added thickness mostly repeats.", "note": "This is one small glass. Its step scatters from glass to glass by 0.6 to 1.2 V, depending on the layer, so only the mean of many is a prediction. A state's shares are as the DFT code divides it among the atoms, and another division would give other shares.", "zero_of_the_shifts": "The blank only adds HfO₂ to HfO₂, which should shift nothing, yet its vacuum step lies 0.21 ± 0.05 V from that of the stack with no layer, for an unknown cause. So the zero of these shifts is unsure by about that much, and those from the blank were mostly more negative than the measured ones.", "threshold_shift_of_all_cells_V": {"mean": -0.224, "standard_error": 0.067, "cells": 128, "mean_from_the_stack_with_no_layer": -0.011}, "r2SCAN": {"vacuum_step_hafnia_less_silica_eV": -1.449, "slab_gap_eV": 3.304, "highest_filled_state_shares": {"O": 0.93, "Si": 0.04, "Hf": 0.01, "Nb": 0.0, "Ca": 0.02}, "lowest_empty_state_shares": {"O": 0.32, "Si": 0.0, "Hf": 0.07, "Nb": 0.61, "Ca": 0.0}, "threshold_shift_V": 0.106, "largest_force_left_eV_per_angstrom": 0.086, "dopants": {"Ca": {"effective_coordination_number": 3.76, "oxygen_bond_angstrom": 2.246, "share_of_its_oxygens_on_Si": 0.75, "share_of_its_oxygens_on_Hf": 0.5}, "Nb": {"effective_coordination_number": 5.63, "oxygen_bond_angstrom": 1.968, "share_of_its_oxygens_on_Si": 0.09, "share_of_its_oxygens_on_Hf": 0.91}}, "Si_O_Si_bridges": 43, "oxygens_on_one_Si": 10, "O_O_bonds": 0}, "structure_from_the_learned_potentials": {"cell_angstrom": [10.5, 10.5, 28.0], "elements": "O O O O O Si Si O Si Si Si O Si Si O O O Si O Si Si O O Si Si Si O O O O O Si O O O O O O O O Si O O O Si O O O O O O O O Si O O O Si Si O Si Si Si O Si O Si O O O O O Hf O O O Hf O Hf O O O O O O O Hf O O O Hf Hf O O O O Hf O O O O O O Hf Hf O Hf O Hf O O Hf O O Hf Hf O O Hf O Hf O Hf O Hf O Hf O O Hf O Hf O O Hf O O O O O O O Hf Hf O O O Nb O O O Ca Nb O Ca", "tags": "10101100000011110010110100110001001100111010000101011100101101001011011021122222121211221221222121211111111222211122211221121112221212122121121111111111111", "positions_angstrom": [[9.588, 7.331, 10.521], [6.463, 9.793, 5.337], [7.875, 6.037, 12.318], [7.145, 3.904, 5.718], [7.017, 0.793, 12.351], [9.311, 0.767, 9.07], [5.062, 9.721, 6.175], [4.737, 3.018, 6.261], [2.286, 0.317, 6.254], [1.471, 7.931, 7.524], [6.609, 5.971, 8.61], [3.157, 4.156, 7.991], [0.32, 5.331, 14.068], [9.315, 6.046, 11.464], [1.178, 8.159, 9.139], [6.779, 3.723, 11.841], [5.326, 6.929, 8.236], [5.747, 4.28, 6.452], [2.919, 6.68, 12.684], [3.699, 2.698, 7.451], [0.129, 8.593, 10.316], [4.635, 1.764, 11.421], [3.79, 0.089, 5.618], [5.461, 0.748, 12.454], [8.681, 3.822, 6.286], [6.807, 9.943, 8.604], [9.834, 9.956, 9.833], [3.893, 7.809, 10.498], [4.597, 8.189, 6.065], [6.177, 4.528, 8.003], [0.676, 4.201, 8.63], [3.786, 1.587, 10.066], [8.748, 3.639, 7.906], [8.982, 10.395, 5.398], [0.476, 9.381, 15.274], [6.958, 5.878, 10.119], [1.889, 9.407, 6.966], [8.011, 6.479, 7.889], [9.665, 2.192, 9.844], [7.679, 0.734, 9.083], [2.231, 4.134, 9.336], [4.516, 2.015, 8.67], [0.508, 3.736, 13.671], [9.978, 0.842, 7.614], [9.97, 1.032, 5.998], [5.452, 10.163, 7.714], [8.366, 7.775, 5.575], [2.482, 2.656, 10.071], [2.732, 6.909, 7.271], [10.455, 5.992, 12.617], [0.962, 0.732, 5.39], [1.565, 5.965, 14.928], [3.583, 10.443, 9.943], [3.619, 6.39, 11.282], [9.45, 2.54, 5.639], [2.49, 1.681, 7.128], [5.052, 5.753, 11.739], [7.912, 9.303, 5.916], [4.584, 9.273, 10.577], [6.105, 9.234, 9.887], [9.066, 6.73, 6.63], [6.568, 5.229, 11.556], [4.341, 6.862, 6.926], [4.889, 5.607, 6.021], [0.466, 2.181, 14.16], [9.337, 5.275, 5.948], [9.729, 3.735, 9.207], [4.851, 9.736, 12.108], [0.046, 7.358, 6.96], [2.718, 5.358, 10.314], [9.382, 4.66, 10.521], [7.828, 9.237, 7.55], [9.556, 9.345, 21.123], [6.772, 2.107, 18.378], [9.346, 2.214, 18.96], [0.168, 0.595, 20.844], [6.887, 7.594, 22.214], [5.736, 2.345, 22.653], [4.296, 2.343, 21.134], [2.928, 9.336, 22.596], [3.884, 9.42, 19.012], [0.484, 5.845, 22.659], [9.169, 3.993, 17.18], [5.736, 5.848, 22.653], [4.891, 1.05, 13.974], [10.25, 2.2, 15.6], [6.888, 4.095, 22.219], [2.926, 5.839, 22.607], [3.696, 7.21, 16.779], [0.169, 4.093, 20.847], [9.553, 2.345, 21.126], [2.892, 7.641, 18.529], [2.891, 0.593, 20.648], [5.416, 4.093, 20.838], [2.927, 2.335, 22.612], [9.003, 0.251, 16.915], [9.554, 5.845, 21.122], [9.595, 5.636, 15.106], [0.484, 2.342, 22.663], [5.134, 6.135, 14.952], [3.879, 0.921, 16.77], [4.088, 2.279, 18.996], [6.706, 5.858, 18.77], [10.211, 9.665, 13.42], [7.891, 7.574, 18.433], [8.667, 8.695, 13.644], [5.369, 5.934, 17.004], [5.418, 7.591, 20.828], [4.299, 5.841, 21.133], [2.894, 7.581, 20.648], [8.175, 2.348, 22.591], [3.345, 6.964, 14.616], [10.04, 1.222, 13.203], [1.115, 4.037, 17.018], [1.636, 7.59, 22.233], [1.634, 4.09, 22.239], [8.144, 4.095, 20.634], [6.38, 4.102, 16.914], [2.563, 4.317, 18.521], [8.144, 0.599, 20.634], [6.885, 0.595, 22.217], [9.256, 5.821, 18.887], [2.686, 0.562, 18.529], [8.175, 9.345, 22.584], [10.328, 5.693, 17.083], [1.068, 0.726, 17.227], [5.091, 2.542, 17.32], [2.891, 4.082, 20.655], [0.485, 9.342, 22.66], [4.301, 9.341, 21.125], [9.624, 7.689, 17.061], [1.636, 0.591, 22.235], [6.957, 7.154, 16.676], [0.172, 7.595, 20.839], [7.735, 4.12, 18.525], [5.736, 9.345, 22.647], [8.176, 5.849, 22.586], [1.515, 9.103, 18.15], [8.146, 7.593, 20.632], [3.27, 8.939, 14.612], [9.377, 9.368, 19.009], [5.414, 0.595, 20.832], [7.89, 0.369, 18.598], [3.36, 0.333, 14.886], [1.907, 1.45, 14.208], [3.874, 4.114, 17.033], [6.807, 9.278, 18.513], [10.411, 9.483, 17.06], [4.022, 5.856, 18.995], [1.484, 6.103, 18.325], [1.588, 2.45, 18.808], [7.645, 6.948, 14.516], [0.09, 2.452, 17.456], [0.663, 8.993, 11.788], [8.378, 2.324, 11.941]]}, "structure_after_r2SCAN": {"cell_angstrom": [10.5, 10.5, 28.0], "elements": "O O O O O Si Si O Si Si Si O Si Si O O O Si O Si Si O O Si Si Si O O O O O Si O O O O O O O O Si O O O Si O O O O O O O O Si O O O Si Si O Si Si Si O Si O Si O O O O O Hf O O O Hf O Hf O O O O O O O Hf O O O Hf Hf O O O O Hf O O O O O O Hf Hf O Hf O Hf O O Hf O O Hf Hf O O Hf O Hf O Hf O Hf O Hf O O Hf O Hf O O Hf O O O O O O O Hf Hf O O O Nb O O O Ca Nb O Ca", "tags": "10101100000011110010110100110001001100111010000101011100101101001011011021122222121211221221222121211111111222211122211221121112221212122121121111111111111", "positions_angstrom": [[9.514, 7.301, 10.461], [6.463, 9.793, 5.337], [7.814, 5.979, 12.294], [7.145, 3.904, 5.718], [6.939, 0.768, 12.419], [9.317, 0.751, 9.066], [5.062, 9.721, 6.175], [4.737, 3.018, 6.261], [2.286, 0.317, 6.254], [1.471, 7.931, 7.524], [6.609, 5.971, 8.61], [3.157, 4.156, 7.991], [0.162, 5.205, 13.957], [9.229, 6.016, 11.403], [1.159, 8.135, 9.133], [6.645, 3.703, 11.782], [5.326, 6.929, 8.236], [5.747, 4.28, 6.452], [2.787, 6.648, 12.594], [3.699, 2.698, 7.451], [0.082, 8.543, 10.284], [4.588, 1.758, 11.426], [3.79, 0.089, 5.618], [5.382, 0.746, 12.478], [8.681, 3.822, 6.286], [6.807, 9.943, 8.604], [9.809, 9.924, 9.816], [3.855, 7.832, 10.467], [4.597, 8.189, 6.065], [6.177, 4.528, 8.003], [0.676, 4.201, 8.63], [3.764, 1.591, 10.056], [8.748, 3.639, 7.906], [8.982, 10.395, 5.398], [0.254, 9.208, 15.155], [6.94, 5.88, 10.118], [1.889, 9.407, 6.966], [8.011, 6.479, 7.889], [9.686, 2.172, 9.83], [7.681, 0.736, 9.088], [2.22, 4.132, 9.319], [4.516, 2.015, 8.67], [0.334, 3.618, 13.528], [9.978, 0.842, 7.614], [9.97, 1.032, 5.998], [5.452, 10.163, 7.714], [8.366, 7.775, 5.575], [2.47, 2.661, 10.056], [2.732, 6.909, 7.271], [10.386, 5.938, 12.532], [0.962, 0.732, 5.39], [1.388, 5.81, 14.842], [3.56, 10.453, 9.915], [3.562, 6.409, 11.229], [9.45, 2.54, 5.639], [2.49, 1.681, 7.128], [4.997, 5.797, 11.703], [7.912, 9.303, 5.916], [4.554, 9.287, 10.561], [6.087, 9.26, 9.897], [9.066, 6.73, 6.63], [6.49, 5.221, 11.531], [4.341, 6.862, 6.926], [4.889, 5.607, 6.021], [0.282, 2.063, 14.009], [9.337, 5.275, 5.948], [9.734, 3.713, 9.193], [4.763, 9.745, 12.106], [0.046, 7.358, 6.96], [2.688, 5.376, 10.259], [9.312, 4.624, 10.482], [7.828, 9.237, 7.55], [9.265, 9.15, 20.965], [6.479, 1.904, 18.218], [9.049, 2.045, 18.805], [-0.122, 0.401, 20.685], [6.596, 7.4, 22.056], [5.445, 2.15, 22.495], [4.006, 2.148, 20.976], [2.637, 9.142, 22.438], [3.601, 9.23, 18.861], [0.193, 5.651, 22.501], [8.895, 3.815, 17.014], [5.446, 5.654, 22.495], [4.767, 1.032, 13.989], [10.055, 2.044, 15.442], [6.597, 3.901, 22.061], [2.636, 5.645, 22.449], [3.467, 7.026, 16.658], [-0.122, 3.899, 20.688], [9.262, 2.151, 20.968], [2.616, 7.442, 18.384], [2.6, 0.399, 20.49], [5.126, 3.898, 20.679], [2.637, 2.141, 22.454], [8.734, 0.089, 16.762], [9.264, 5.651, 20.964], [9.403, 5.476, 14.957], [0.193, 2.148, 22.505], [4.909, 5.956, 14.826], [3.567, 0.729, 16.633], [3.808, 2.116, 18.826], [6.44, 5.671, 18.618], [10.044, 9.584, 13.309], [7.623, 7.392, 18.284], [8.502, 8.609, 13.459], [5.13, 5.739, 16.858], [5.127, 7.397, 20.67], [4.008, 5.647, 20.975], [2.603, 7.386, 20.489], [7.884, 2.154, 22.433], [3.152, 6.829, 14.534], [9.866, 1.133, 13.029], [0.845, 3.857, 16.884], [1.345, 7.396, 22.074], [1.344, 3.896, 22.081], [7.853, 3.9, 20.476], [6.109, 3.905, 16.777], [2.311, 4.114, 18.358], [7.853, 0.405, 20.476], [6.594, 0.401, 22.058], [8.983, 5.636, 18.741], [2.41, 0.357, 18.377], [7.884, 9.151, 22.426], [10.068, 5.512, 16.95], [0.76, 0.53, 17.134], [4.813, 2.347, 17.14], [2.601, 3.888, 20.497], [0.194, 9.148, 22.502], [4.01, 9.147, 20.967], [9.347, 7.505, 16.892], [1.346, 0.396, 22.076], [6.704, 6.984, 16.535], [-0.119, 7.401, 20.68], [7.465, 3.916, 18.365], [5.446, 9.15, 22.488], [7.885, 5.654, 22.428], [1.24, 8.894, 17.995], [7.855, 7.398, 20.473], [3.128, 8.812, 14.531], [9.101, 9.181, 18.852], [5.124, 0.4, 20.674], [7.604, 0.186, 18.438], [3.185, 0.203, 14.723], [1.716, 1.315, 14.065], [3.599, 3.912, 16.856], [6.534, 9.095, 18.356], [10.136, 9.306, 16.922], [3.746, 5.651, 18.847], [1.221, 5.92, 18.171], [1.302, 2.266, 18.656], [7.512, 6.9, 14.436], [-0.181, 2.272, 17.316], [0.613, 8.911, 11.76], [8.238, 2.3, 11.828]]}, "run_times": ["melt and quench of 2 cells with the learned potential PET-MAD, 64 runs (155 atoms): 2,238 to 5,243 s each on 4 vCPUs (AMD EPYC, Intel Xeon).", "r²SCAN relaxation, 128 runs (155 atoms): 98 to 640 s each on 16 vCPUs (AMD EPYC, Intel Xeon).", "HSE06 single point, 4 runs (155 atoms): 400 to 647 s each on 16 vCPUs (AMD EPYC)."]}